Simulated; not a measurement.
{"formula": "AgHgCl4", "space_group": "P2_1/c", "property": "lattice thermal conductivity", "of": {"temperature_K": 600}, "method": {"name": "the phonons' Boltzmann equation with three-phonon, four-phonon and isotope scattering but none by spins, and wave-like tunnelling between branches, on forces from r²SCAN+rVV10", "program": "The DFT code, phono3py 4.13 and FourPhonon 1.3, with our own scripts for the force constants", "known_error": "In our tests near 300 K, some in PBEsol, crystals that were too anharmonic for this method or had imaginary modes came out at 0.3 to 4 times the measured value."}, "notes": ["The crystal is taken as perfectly ordered, and any mixing of its elements on one kind of site, as in a solid solution, would usually lower the conductivity, and greatly if their masses differ widely.", "The forces are those of the antiferromagnetic state that was calculated, at 0 K. Heat that the spins carry is left out, and so is their scattering of phonons. That scattering would lower the lattice's part, above all where the spins are disordered. In our test at 300 K, MnF₂, MnO and MnTe, and NiO and Fe₂O₃ with a U, came out at 0.7 to 1.4 times their measured conductivities, but Cr₂O₃ at 3.4 times.", "An element's sites are numbered in the order in which the structure lists them.", "Wavevectors q are in the reciprocal axes of the conventional cell.", "The values leave out spin–orbit coupling.", "The remaining notes are on the crystal's structure and ground state.", "Without a U, the gap in r²SCAN+rVV10 of a compound with moments on an open d shell can be several times too narrow.", "r²SCAN+rVV10 can choose the wrong magnetic order, or give one to a crystal that really has none."], "caution": "Some of these results are doubtful; see the notes after them.", "values": {"conductivity_W_per_m_K": null}, "structure": {"cell": {"a": 7.209, "b": 3.711, "c": 12.933, "beta": 118.3}, "sites": [["Ag", "2a", 0, 0, 0], ["Hg", "2d", 0.5, 0, 0.5], ["Cl", "4e", 0.015, 0.0018, 0.3751], ["Cl", "4e", 0.4693, 0.5993, 0.6329]], "relaxed_in": "r²SCAN+rVV10", "starting_structure": "a calculated one from the Alexandria database"}, "ground_state": {"method": "r²SCAN+rVV10", "program": "dft", "energy_above_hull_meV_per_atom": 25, "magnetic_order": "antiferromagnetic"}, "notes_on_the_results": {"notes": ["The conductivity isn't settled, since in displacements as large as thermal motion's at 600 K the cubic forces are 34.1% of the harmonic ones, and we trust force constants of the lattice at rest only up to 30%. The fitted force constants give no imaginary phonon.", "Its phonons' widths are on average 16.1% of their frequencies, counting none as over 100%, where we trust this perturbation theory only up to 8%. Without four-phonon scattering, whose calculated rates are unsure once they are so high, the mean width would be 8.9%. Much of the heat would pass by tunnelling between modes, which this method overestimates in a crystal of weakly bound layers, chains or molecules. The solution itself came to 0.54 W/(m K), as a mean over directions. That and the figures below may be far off, and count as no values. In our tests, crystals that were too anharmonic mostly came out at 0.4 to 0.9 times their measured conductivities, but CuI at 4 times. The force constants were fitted to the forces in 118 randomly displaced supercells, without the long-range forces of Born charges, which couldn't be calculated.", "By direction, the solution came to 0.30 W/(m K) along a, 1.09 along b and 0.30 along c, and its principal values are 0.21, 0.33 and 1.09. The lowest lies 30° from the normal to a and b. The lowest isn't settled, since much of it is tunnelling between modes, which this method overestimates across weakly bound layers or chains.", "The heat capacity is 1.61 MJ/(m³ K). In displacements as large as classical thermal motion's, the cubic forces are 34% of the harmonic ones. The strongest bonds set that figure, which says little of a loosely held atom. Over all the modes, most of which carry little heat, the phonons' widths are on average 16.1% of their frequencies, and would be 8.9% without four-phonon scattering. Four-phonon collisions make 35% of the scattering of those that carry the heat.", "Half of the heat is carried by phonons below 40 cm⁻¹, and nine tenths below 106, in a spectrum that reaches 339 and whose widest gap runs from 287 to 322. Half is carried by free paths of over 2.7 nm, in modes that hold 4.2% of the heat capacity. Half is carried by phonons that are faster than 1.4 km/s, and half by those that live longer than 1.8 ps. These medians follow whichever modes still carry the heat, so more scattering can raise them.", "By frequency, in steps of 20 cm⁻¹ from zero, the shares of the heat are 19, 30, 22, 11, 6, 3, 2 and 3%, with 3% above 160. By branch, counted from the lowest at each wavevector, the first 6 carry 11, 11, 8, 8, 6 and 6%, and the other 30 together 52%.", "These are the 8 modes with the largest shares of the heat on this mesh of 765 wavevectors, each with its number of equivalent wavevectors, its frequency, speed and lifetime, and their joint share: branch 4 at q = (0, 1/17, 1/5), ×4, 21 cm⁻¹, 2.9 km/s, 6.8 ps, 1.7%; branch 4 at q = (1/9, 1/17, −1/5), ×4, 22 cm⁻¹, 2.6 km/s, 5.6 ps, 1.1%; branch 3 at q = (0, 0, 1/5), ×2, 12 cm⁻¹, 1.9 km/s, 13 ps, 0.9%; branch 3 at q = (0, 1/17, 0), ×2, 19 cm⁻¹, 2.8 km/s, 6.2 ps, 0.9%; branch 1 at q = (1/9, 0, 0), ×2, 5 cm⁻¹, 0.97 km/s, 48 ps, 0.8%; branch 2 at q = (1/9, 0, 0), ×2, 5 cm⁻¹, 0.92 km/s, 43 ps, 0.7%; branch 4 at q = (1/9, 1/17, 1/5), ×4, 23 cm⁻¹, 2.1 km/s, 5.5 ps, 0.6%; branch 2 at q = (0, 1/17, 1/5), ×4, 10 cm⁻¹, 1.3 km/s, 11 ps, 0.6%. The modes nearest Γ also stand for the longer waves that the mesh misses, so their shares, and those of the lowest frequencies, depend on the mesh. The four-phonon rates are sampled at random, so the lifetime and share of a mode that is scattered mostly that way can be far off.", "It would be 45% higher without four-phonon scattering, the same with one isotope of each element, and 3% lower by relaxation times, which treat every collision as resisting the flow. Tunnelling between modes gives 31% of it, or 0.17 W/(m K), which is left out of the shares of the heat above. Our own correction for the longest sound waves, which phono3py's mesh samples poorly, gives 4% of the conductivity. In grains of 100 nm, whose walls scatter every phonon, it is 0.52 W/(m K), or 96% as much. That includes 0.17 W/(m K) of tunnelling, which was calculated again with the walls' scattering added to the modes' widths. Of the heat in those grains, tunnelling aside, half is carried below 41 cm⁻¹ and nine tenths below 106, and the lowest three branches carry 28%. Tunnelling isn't calculated again for the mean values without four-phonon scattering and with one isotope of each element, but is held at 0.17 W/(m K).", "By the fitted force constants, the lowest optical mode at Γ is 19 cm⁻¹, moving the atoms mostly along a, with 48% of its kinetic energy on Hg, 28% on Ag and 24% on Cl (15% on Cl1); and the lowest mode of the waves that double the cell, at q = (0, 0, 1/2), is 14 cm⁻¹, moving the atoms mostly along a, with 48% of its kinetic energy on Hg, 28% on Cl (15% on Cl1 and 12% on Cl2) and 24% on Ag. Under 40 cm⁻¹ the fit can be off by tens of cm⁻¹, and can hide a weak instability. A mode can be low because its atoms are heavy, so these shares needn't show which atom is held most loosely.", "At 600 K its phonons are strongly damped. Heat then also shifts their frequencies, which is left out, and can change the value by a third or more.", "Its harmonic spectrum, by frozen waves, leaves it unsettled whether any mode is imaginary.", "The remaining notes are on the crystal's structure and ground state.", "A non-collinear magnetic order, of which none was calculated, is likely to be lower."]}, "run_times": {"this_property": ["Drawing of randomly displaced supercells: 1 s on 4 vCPUs (AMD EPYC).", "r²SCAN+rVV10 single point, 122 runs (spin-polarised): from 21 s (36 atoms, 18 k-points) to 4.1 min (60 atoms, 24 k-points) on 16 vCPUs, summing to 2.6 h.", "PBEsol+U single point, 4 runs (12 atoms, spin-polarised): from 12 s (18 k-points, light settings) to 26 s (36 k-points) on 4 vCPUs (Intel Xeon), summing to 67 s.", "PBEsol+U search for the lowest filling of the orbitals, 2 runs (12 atoms, 8 k-points, spin-polarised, light settings): 11 to 41 s each on 4 vCPUs (Intel Xeon).", "PBEsol+U relaxation, 2 runs (12 atoms, spin-polarised): 19 s (294 k-points, 2 steps) and 78 s (140 k-points, 9 steps) on 16 vCPUs.", "PBEsol+U single point with band energies, 3 runs (12 atoms, 294 k-points, spin-polarised): from 21 s (bands at 201 k-points) to 43 s (bands at 45 k-points) on 16 vCPUs, summing to 95 s.", "phono3py and FourPhonon, phonon Boltzmann transport with three-phonon scattering and randomly sampled four-phonon processes, after a fit of force constants to given forces (12 atoms, 765 three-phonon q-points): 4.8 min on 16 vCPUs (AMD EPYC).", "Together these used 43 vCPU-hours."]}}